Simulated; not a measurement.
{"formula": "SnSe2", "space_group": "P6_3mc", "property": "infrared spectrum", "method": {"name": "r²SCAN+rVV10, from the harmonic vibrations at Γ and the Born charges, with the response to a field in r²SCAN", "program": "dft", "known_error": "In our tests of r²SCAN on 200 measured infrared and Raman lines of 41 crystals, half of the frequencies were within 1.6% and nine in ten within 7%, soft ones worst, but no intensity was compared with a measurement."}, "notes": ["By symmetry, the optical modes are 3E2, seen in Raman spectra alone; 2A1 + 2E1, seen in both Raman and infrared spectra; and 3B1, seen in neither.", "Only a few kinds of bond are examined in naming a mode's motion, so it may also stretch others.", "The lines are at their harmonic, transverse frequencies. Stability away from Γ wasn't calculated. Intensities are areas, averaged over directions and for a mole of the formula as it's written. A relative one has the largest as 100, and is null where symmetry forbids the line. Brackets give the direction of the field that is absorbed. Only the main shares of the kinetic energy are given.", "The values leave out spin–orbit coupling."], "caution": "The crystal's structure or ground state is in some doubt; see the notes after the results.", "values": {"infrared_active_lines": 4, "strongest_line_cm-1": 148, "its_intensity_km_per_mol": 716, "total_intensity_km_per_mol": 766, "highest_polar_longitudinal_frequency_cm-1": 259, "lines": [{"frequency_cm-1": 23, "symmetry": "E2", "relative_intensity": null, "raman_active": true, "kinetic_energy": "Se 54%, Sn 46%"}, {"frequency_cm-1": 37, "symmetry": "B1", "relative_intensity": null, "raman_active": false, "kinetic_energy": "Se 57%, Sn 43%"}, {"frequency_cm-1": 112, "symmetry": "E2", "relative_intensity": null, "raman_active": true, "kinetic_energy": "Se 100%"}, {"frequency_cm-1": 118, "symmetry": "E1 (⊥ c)", "relative_intensity": 0, "raman_active": true, "kinetic_energy": "Se 100%"}, {"frequency_cm-1": 148, "symmetry": "E1 (⊥ c)", "relative_intensity": 100, "raman_active": true, "kinetic_energy": "Sn 57%, Se 43%", "motion": "stretches Sn–Se"}, {"frequency_cm-1": 152, "symmetry": "E2", "relative_intensity": null, "raman_active": true, "kinetic_energy": "Sn 53%, Se 47%", "motion": "stretches Sn–Se"}, {"frequency_cm-1": 187, "symmetry": "B1", "relative_intensity": null, "raman_active": false, "kinetic_energy": "Se 100%"}, {"frequency_cm-1": 188, "symmetry": "A1 (∥ c)", "relative_intensity": 0, "raman_active": true, "kinetic_energy": "Se 100%"}, {"frequency_cm-1": 251, "symmetry": "A1 (∥ c)", "relative_intensity": 7, "raman_active": true, "kinetic_energy": "Sn 57%, Se 43%", "motion": "stretches Sn–Se"}, {"frequency_cm-1": 259, "symmetry": "B1", "relative_intensity": null, "raman_active": false, "kinetic_energy": "Sn 57%, Se 43%", "motion": "stretches Sn–Se"}]}, "structure": {"cell": {"a": 3.825, "c": 12.457}, "sites": [["Sn", "2b", "1/3", "2/3", 0], ["Se", "2a", 0, 0, 0.1267], ["Se", "2b", "1/3", "2/3", 0.3735]], "relaxed_in": "r²SCAN+rVV10", "starting_structure": "a calculated one from the Alexandria database"}, "ground_state": {"method": "r²SCAN+rVV10", "program": "dft", "energy_above_hull_meV_per_atom": 0, "magnetic_order": "none"}, "notes_on_the_results": {"notes": ["The Born charges, as means over directions and each element's atoms, are 3.95 for Sn and −1.97 for Se. A line's dipole needn't follow from the mean Born charges, since their principal values run from 1.86 to 4.99 for Sn and from −2.51 to −0.91 for Se.", "The remaining notes are on the crystal's structure and ground state.", "At its size, the gap in r²SCAN+rVV10 is typically 20 to 40% too narrow, by our tests, and can be under half the real one."]}, "run_times": {"this_property": ["r²SCAN+rVV10 finite-difference Γ-point phonons with their ground state (6 atoms, 192 k-points): 35 s on 16 vCPUs (AMD EPYC).", "r²SCAN DFPT permittivity and Born charges with their ground state (6 atoms, 192 k-points, 576-point k-mesh for the density and further k-points of its own for the field's response): 1.7 min on 4 vCPUs (AMD EPYC).", "Together these used 16 vCPU-minutes."]}}